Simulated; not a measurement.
{"formula": "ScMg2Pd", "space_group": "F-43m", "property": "relaxed structure and formation energy", "method": {"name": "r²SCAN", "program": "dft", "known_error": "On alloys and other crystals with few anions or none in our tests, it missed measured formation enthalpies by 0.05 eV per atom and volumes by 1.5% on average. Its competing phases and elements may have used any of our builds. Put on one zero, their energies agreed within 0.13 meV per atom in nine of ten, but about one magnetic run in fifty ended in another state."}, "notes": ["A learned potential took the relaxation's first steps, and DFT finished it. No distortion of lower symmetry was looked for, except any that an order of spins or orbitals brings, so the crystal may be unstable against one.", "The hull is built from a list of measured and predicted phases of these elements, in the same method. Most of those were relaxed by a learned potential and then loosely by DFT, which in a few left the potential's cell as it was.", "In our tests the cohesive energies of 22 transition metals missed by 0.4 eV per atom on average, and a compound carries its elements' errors in proportion.", "The states at the Fermi level are averaged over about 0.1 eV.", "A label such as Mg1 counts that element's sites, in the structure's order.", "The formation energy is relative to hcp Sc (ferromagnetic in r²SCAN, unlike the real metal; the moments lower that metal by about 40 meV per Sc atom), hcp Mg and fcc Pd (ferromagnetic in r²SCAN, unlike the real metal; the moments lower that metal by about 10 meV per Pd atom)."], "values": {"formation_energy_eV_per_atom": -0.398, "energy_above_hull_meV_per_atom": 76, "cohesive_energy_eV_per_atom": 3.28, "band_gap_eV": 0.0, "states_at_fermi_level_per_eV_per_atom": 0.74, "unenhanced_sommerfeld_coefficient_mJ_per_K2_per_mol_of_atoms": 1.75, "density_g_per_cm3": 4.42, "volume_Å3_per_atom": 18.8, "magnetic_order": "none", "dimensions_of_bonding": 3, "is_polar": false, "nearest_neighbours_Å": {"Mg–Mg": 2.9, "Sc–Mg": 2.9, "Sc–Pd": 2.9}, "neighbours": {"Sc": "10 Mg (4 at 2.90 and 6 at 3.35 Å) and 4 Pd at 2.90 Å", "Mg1": "4 Mg at 2.90 Å, 4 Pd at 2.90 Å and 6 Sc at 3.35 Å", "Mg2": "4 Sc at 2.90 Å, 4 Mg at 2.90 Å and 6 Pd at 3.35 Å", "Pd": "4 Sc at 2.90 Å and 10 Mg (4 at 2.90 and 6 at 3.35 Å)"}, "lowest_mixture_of_other_formulas": [{"formula": "ScMg4Pd", "space_group": "Cmmm", "share_of_atoms": 0.643, "formation_energy_eV_per_atom": -0.326, "structure_is_by_analogy": true}, {"formula": "Sc2MgPd2", "space_group": "P4/mbm", "share_of_atoms": 0.357, "formation_energy_eV_per_atom": -0.738, "structure_is_from": "OQMD"}], "energy_above_that_mixture_meV_per_atom": 76}, "structure": {"cell": {"a": 6.7}, "sites": [["Sc", "4a", 0, 0, 0], ["Mg", "4b", 0.5, 0.5, 0.5], ["Mg", "4c", 0.25, 0.25, 0.25], ["Pd", "4d", 0.75, 0.75, 0.75]], "relaxed_in": "r²SCAN", "before_relaxation": {"source": "a calculated one from the Open Quantum Materials Database", "space_group": "F-43m", "cell": {"a": 6.699}, "sites": [["Sc", "4a", 0, 0, 0], ["Mg", "4b", 0.5, 0.5, 0.5], ["Mg", "4c", 0.25, 0.25, 0.25], ["Pd", "4d", 0.75, 0.75, 0.75]]}}, "notes_on_the_results": {"notes": ["Another structure of this formula, one from OQMD in space group Cmcm, lies 59 meV per atom below the crystal. That structure has a formation energy of −0.456 eV per atom and 20.2 Å³ per atom, and is listed with 8 atoms in its primitive cell. On its own mesh of k-points, that structure's gap is zero in r²SCAN.", "No lower state came from starting with parallel or opposed spins."]}, "run_times": {"relaxation_and_ground_state": ["The learned potential PET-MAD, first guess at the structure, which DFT may not use (4 atoms): 11 s on 4 vCPUs (AMD EPYC).", "r²SCAN single point, 12 runs: from 6 s (4 atoms, 432 k-points, light settings) to 22 s (8 atoms, 256 k-points, spin-polarised, light settings) on 4 vCPUs (Intel Xeon), summing to 2.4 min.", "r²SCAN relaxation, 2 runs (4 atoms, 4 steps): 9 s (8×8×8 k-mesh) and 21 s (14×14×14 k-mesh) on 4 vCPUs (Intel Xeon).", "r²SCAN single point with band energies (4 atoms, 9×9×9 k-mesh, bands at 108 k-points): 11 s on 4 vCPUs (Intel Xeon).", "Together these used 13 vCPU-minutes."]}}